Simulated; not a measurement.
{"step": "Al–O + H₂O → Al–OH + H–O", "site": "one of the stack's own Al–O bonds", "place": "0.9 Å into the amorphous Al₂O₃ from interface 1, the upper (001) face of Ge under Al₂O₃", "stack": "Al₂O₃ on Ge(001)", "series": ["the reactions of one bond (at Al156–O98, one of the stack's own Al–O bonds) in a stack of Al₂O₃ on Ge(001), by the reagent"], "model": "The clean cell has 242 atoms and is 11.4 × 11.4 Å in the plane. It repeats 17 Å of Ge and 13 Å of amorphous Al₂O₃, with no vacuum. The cell is a periodic stack of 17 Å of Ge(001), at its own r²SCAN lattice in the plane, and 13 Å of amorphous Al₂O₃, of about 3.1 g/cm³. The channel's two faces have 25 Ge–O and 4 Ge–H bonds, and 2 Ge–Ge between their own atoms. The film has just enough oxygen to close every shell. The learned potentials NEP89 and PET-MAD melted the film and cooled it over about 140 ps, with restraints that kept the faces' chosen bonds, the layers and a small dipole, and kept it from crystallising. It was chosen from several such quenches for a clean gap and a weak field in the channel, in r²SCAN. r²SCAN made and undid 12 defects in it, to let it settle, and relaxed its atoms and its period. A real interface has many local structures, and this is only one model. ", "method": "Plane-wave PAW DFT in our DFT code, with waves that fade out about a cutoff of 510 eV and end at 561, the one k-point (¼, ¼, ¼) and 0.01 eV of Gaussian smearing. A model of springs sketched routes for this step, with its possible partners and the sides from which they meet. PET-MAD and another learned potential followed those, and proposed 4 routes. The meta-GGA r²SCAN took a single point at each one's top, and relaxed the ends of the lowest 3, with all atoms free in a fixed lattice. It ran a climbing-image nudged elastic band of five inner images on 2 of them, and the one with about the lowest top is given, with a preference for the named bonds and for low ends. The screened hybrid HSE06 then relaxed that route's ends and band again. The values in the double range-separated hybrid HISS are single points on HSE06's structures. The values in r²SCAN+rVV10 and the GGA RPBE are single points on r²SCAN's structures. The periodic images of each stage's fitted dipole are removed by this study's own model of layered dielectrics. Every functional's start, top and end were solved with a search for lower electronic states. This is one step at one site of one model, and another mechanism can be lower. The energies have no vibrations, tunnelling or temperature.", "known_errors": "Against 10 measured activation energies of H₂'s reaction with dangling bonds and of the H's loss, with zero-point terms, HSE06 was 0.35 eV off on average (16% of their size). That missed our marks, but beat predicting no change between like cases. The others' mean misses were: HISS 0.36 eV (17%), r²SCAN 0.39 eV (18%). At the Si and Ge of a channel, its barriers counted from H₂ in the gas were on average 0.33 eV too low (21%), and its energies to free an H atom 0.48 eV too high (18%). Some of the measured barriers count from H₂ dissolved in the oxide, which could move that first error by 0.1 eV (6%) either way. Those are all in Si, SiGe, SiC or SiO₂, and no other material's, passivant's or step's energy was checked. In 162 cases drawn at random, a wider search from another seed found a top over 0.1 eV lower in r²SCAN for 11, by up to 1.05 eV (65% of its barrier). In 124 cases, VASP's r²SCAN barrier on the same structures differed by 0.01 eV on average (0.9%).", "notes": ["In HSE06 and r²SCAN the program warned that an end may lie above its minimum, which would make the barrier from it too low.", "In HSE06 and r²SCAN the end lies under 0.03 eV below the top, and so is hardly a minimum.", "In HSE06 the path from the end has to climb at least 1.62 eV out of a well past the top, which is more than its barrier. So no rate is given that way.", "In HSE06 the path passes a well of at least 1.62 eV, so it is more than one step, and only one of its tops was climbed.", "In HSE06 the path dips at least 1.62 eV under its start on that side of the top, so the barrier from that dip is higher.", "In r²SCAN the path from the end has to climb at least 2.04 eV out of a well past the top, which is more than its barrier. So no rate is given that way.", "In r²SCAN the path passes a well of at least 2.04 eV, so it is more than one step, and only one of its tops was climbed.", "In r²SCAN the path dips at least 1.52 eV under its start on that side of the top, so the barrier from that dip is higher.", "The two paths differ in whether Al156–O202 and Al209–O243 change, so some of the functionals' spread may come from that."], "conventions": "The reaction energy is the end's less the start's. Each is this route's own local minimum, with the reactants or the products side by side, and their lowest form can lie well under it. Atoms keep their numbers in the clean stack, but for added ones and the site's own H, which follow those, and z runs across the layers. Each near atom is given in one periodic image, so a bond may cross the cell's edge. An IAO charge is an atom's charge in our DFT code's intrinsic atomic orbitals.", "bonds_in_HSE06": {"broken": ["O98–Al156", "O106–Al156", "O207–Al209", "O243–H245"], "formed": ["O98–H245", "Al120–O207", "Al156–O202", "Al156–O243"]}, "barrier_eV": {"HSE06": 0.46, "HISS": 0.41, "r²SCAN": 0.54, "r²SCAN+rVV10": 0.56, "RPBE": 0.71}, "reverse_barrier_eV": {"HSE06": 0.0, "HISS": 0.01, "r²SCAN": 0.01, "r²SCAN+rVV10": 0.01, "RPBE": 0.01}, "reaction_energy_eV": {"HSE06": 0.46, "HISS": 0.4, "r²SCAN": 0.53, "r²SCAN+rVV10": 0.55, "RPBE": 0.7}, "eV over the neutral site alone and H₂O in the gas": {"start": {"HSE06": -0.11, "HISS": -0.18, "r²SCAN": -0.38, "r²SCAN+rVV10": -0.62, "RPBE": 0.34}, "top": {"HSE06": 0.36, "HISS": 0.22, "r²SCAN": 0.16, "r²SCAN+rVV10": -0.07, "RPBE": 1.05}, "end": {"HSE06": 0.35, "HISS": 0.22, "r²SCAN": 0.15, "r²SCAN+rVV10": -0.08, "RPBE": 1.04}}, "agreement_of_the_functionals": {"spread_of_the_barrier": "0.30 eV, or 65% of HSE06's barrier", "all_give_the_reaction_energy_one_sign": true}, "paths": {"HSE06": {"distance_along_it_angstrom": [0.0, 2.53, 4.11, 5.69, 7.75, 10.3, 10.58], "uncorrected_energy_eV": [0.0, -0.27, -0.68, -1.62, -0.29, 0.46, 0.46], "lengths_angstrom": {"O98–Al156": [2.02, 2.01, 1.95, 1.93, 1.97, 3.18, 3.19], "O98–H245": [3.07, 2.82, 2.46, 2.43, 2.45, 1.09, 1.02], "O106–Al156": [1.92, 2.34, 3.13, 3.24, 3.08, 3.73, 3.73], "Al120–O207": [2.76, 1.9, 1.91, 1.91, 1.91, 1.87, 1.87], "Al156–O202": [3.52, 3.49, 3.43, 3.44, 3.42, 2.11, 2.13], "Al156–O243": [3.18, 1.93, 1.88, 1.9, 1.86, 1.78, 1.78], "O207–Al209": [1.94, 2.9, 2.97, 3.02, 2.97, 3.01, 2.98], "O243–H245": [0.97, 0.96, 0.96, 0.96, 0.96, 1.34, 1.5]}}, "r²SCAN": {"distance_along_it_angstrom": [0.0, 1.76, 4.34, 6.84, 9.09, 11.23, 11.68], "uncorrected_energy_eV": [0.0, 0.51, -0.29, -1.52, -0.21, 0.54, 0.53], "lengths_angstrom": {"O98–Al156": [2.02, 2.0, 1.95, 1.93, 2.02, 3.07, 2.92], "O98–H245": [3.04, 2.65, 2.68, 2.41, 2.25, 1.01, 0.99], "O106–Al156": [1.92, 1.99, 2.98, 3.24, 3.16, 3.64, 3.55], "Al120–O207": [2.77, 2.76, 1.87, 1.92, 1.93, 1.88, 1.89], "Al156–O243": [3.18, 2.4, 1.86, 1.89, 1.82, 1.78, 1.77], "O207–Al209": [1.95, 2.0, 3.07, 3.03, 2.98, 2.97, 2.95], "Al209–O243": [3.54, 3.29, 2.88, 2.82, 2.62, 2.27, 2.22], "O243–H245": [0.97, 0.96, 1.0, 0.96, 0.96, 1.6, 1.72]}}}, "hydrogen's_vibrations_in_r²SCAN": {"moving_atoms_with_all_others_held": ["H245"], "harmonic_modes_per_cm": {"start": [511, 1206, 3538], "top": [877, 1151, 2779], "end": [746, 1105, 3084]}, "note": "The top's unstable mode needs atoms that are held here, so it isn't among these, and the top's zero-point term keeps a mode too many.", "zero_point_energy_to_add_eV": {"barrier": {"H": -0.028, "D": -0.02}, "reverse_barrier": {"H": -0.008, "D": -0.006}, "reaction_energy": {"H": -0.02, "D": -0.014}}}, "electrons_in_HSE06": {"gap of Ge, eV": 0.67, "start": {"iao_charges": {"O243": -0.76, "H244": 0.38, "H245": 0.38, "O98": -0.78, "Al156": 1.32}}, "top": {"iao_charges": {"O243": -0.77, "H244": 0.4, "H245": 0.38, "O98": -0.75, "Al156": 1.34}}, "end": {"iao_charges": {"O243": -0.79, "H244": 0.4, "H245": 0.38, "O98": -0.74, "Al156": 1.33}}}, "ends_in_HSE06": {"start": [{"atom": "O243", "bonds_angstrom": {"H245": 0.967, "H244": 0.967}, "bond_angles_degrees": [104.3]}, {"atom": "H244", "bonds_angstrom": {"O243": 0.967}}, {"atom": "H245", "bonds_angstrom": {"O243": 0.967}}, {"atom": "O98", "bonds_angstrom": {"Ge95": 1.809, "Ge96": 1.833, "Al156": 2.019}, "bond_angles_degrees": [96.9, 123.3, 139.1]}, {"atom": "Al156", "bonds_angstrom": {"O130": 1.78, "O234": 1.848, "O227": 1.885, "O106": 1.918, "O98": 2.019}}], "end": [{"atom": "O243", "bonds_angstrom": {"H244": 0.972, "Al156": 1.785}, "bond_angles_degrees": [108.8]}, {"atom": "H244", "bonds_angstrom": {"O243": 0.972}}, {"atom": "H245", "bonds_angstrom": {"O98": 1.025}}, {"atom": "O98", "bonds_angstrom": {"H245": 1.025, "Ge96": 1.903, "Ge95": 1.94}, "bond_angles_degrees": [97.9, 119.9, 142.2]}, {"atom": "Al156", "bonds_angstrom": {"O130": 1.779, "O243": 1.785, "O227": 1.812, "O234": 1.881, "O202": 2.126}}]}, "near_atoms_in_HSE06_angstrom": {"start": {"H245": [2.02, -0.89, 0.84], "O98": [0.04, 0.86, -0.72], "O243": [1.36, -1.46, 0.42], "H244": [0.78, -1.73, 1.16], "Ge95": [-1.02, -0.45, -1.37], "Al156": [-0.69, 0.86, 1.16], "Ge96": [1.24, 2.1, -1.34], "O234": [-0.81, 2.69, 0.9], "O130": [0.85, 1.07, 2.01], "O106": [-1.53, -0.66, 0.35], "O107": [1.79, 3.0, 0.02], "Al209": [-2.04, -2.3, 1.01], "O131": [-0.92, -3.4, 0.03], "Al160": [1.05, 2.87, 1.63], "Ge85": [0.17, -2.19, -2.57], "O227": [-2.23, 1.16, 2.2], "Al169": [-2.51, 2.67, 1.34], "O207": [-0.65, -2.55, 2.34], "H102": [3.82, -1.31, -0.36], "O236": [-2.91, -1.77, 2.46], "O202": [-1.62, -0.4, 4.31], "O182": [3.45, -0.31, 1.95], "Ge94": [0.65, -4.03, -0.97], "Al242": [2.5, 0.94, 2.97], "O105": [1.39, -4.32, 0.7], "Al153": [-0.26, -4.15, 1.62], "Al222": [-1.65, -2.1, 3.76], "Al122": [-0.22, 0.46, 4.91], "O134": [2.48, -2.78, 3.3], "Al144": [-2.76, 0.98, 3.89], "Al161": [3.93, -1.95, 2.66], "O119": [-1.05, 1.99, 4.75], "Al120": [1.14, -3.4, 4.25]}, "top, those over 0.1 Å from the start": {"H245": [0.0, 0.0, 0.0], "O98": [0.01, 0.5, -0.97], "O243": [-0.51, -0.64, 1.06], "H244": [0.01, -1.32, 1.52], "Ge95": [-1.4, -0.54, -1.76], "Al156": [-0.77, 0.79, 2.11], "Ge96": [1.15, 1.95, -1.35], "O234": [-0.75, 2.4, 1.14], "O130": [0.95, 1.11, 2.42], "O106": [-2.58, -1.04, -0.6], "O107": [1.75, 2.71, 0.06], "Al209": [-2.32, -2.25, 0.63], "O131": [-0.94, -3.27, 0.15], "Al160": [1.1, 2.76, 1.71], "Ge85": [0.04, -2.23, -2.68], "O227": [-2.51, 1.2, 2.34], "O207": [-0.22, -2.69, 2.73], "O236": [-2.72, -1.85, 2.3], "O202": [-1.25, -0.25, 3.88], "O182": [3.58, -0.3, 2.04], "Al242": [2.67, 0.94, 3.11], "O105": [1.45, -4.06, 0.61], "Al222": [-1.53, -2.05, 3.7], "Al122": [-0.02, 0.45, 4.95], "Al144": [-2.72, 1.04, 4.08], "Al120": [0.97, -3.3, 4.04]}, "end, those over 0.1 Å from the start": {"H245": [0.02, 0.08, -0.08], "O98": [-0.01, 0.54, -1.0], "O243": [-0.58, -0.69, 1.06], "H244": [-0.02, -1.33, 1.52], "Ge95": [-1.42, -0.53, -1.79], "Al156": [-0.78, 0.76, 2.09], "Ge96": [1.17, 1.99, -1.37], "O234": [-0.76, 2.38, 1.14], "O130": [0.95, 1.07, 2.38], "O106": [-2.6, -1.05, -0.63], "O107": [1.74, 2.73, 0.06], "Al209": [-2.28, -2.2, 0.64], "O131": [-0.93, -3.28, 0.15], "Al160": [1.09, 2.74, 1.71], "Ge85": [0.04, -2.21, -2.69], "O227": [-2.52, 1.19, 2.34], "O207": [-0.24, -2.72, 2.74], "O236": [-2.73, -1.85, 2.31], "O202": [-1.27, -0.26, 3.89], "O182": [3.58, -0.31, 2.04], "Al242": [2.66, 0.93, 3.09], "O105": [1.44, -4.07, 0.62], "Al222": [-1.54, -2.06, 3.71], "Al122": [-0.03, 0.45, 4.96], "Al144": [-2.73, 1.03, 4.08], "Al120": [0.96, -3.32, 4.04]}}, "other_routes_in_r²SCAN": ["Its top lies 0.00 eV over the given one's, and in it O207–H244 also breaks and Ge94–O131 also forms."], "run_times": ["r²SCAN relaxation in our DFT code (242 atoms): 102 s on 16 vCPUs (AMD EPYC).", "r²SCAN single point with a search for lower states in our DFT code, 4 runs (242 to 245 atoms): 150 to 392 s each on 16 vCPUs (AMD EPYC, Intel Xeon, Intel Xeon 6975P-C).", "sketches of the reaction's routes from a model of springs: 3 s on 2 vCPUs (AMD EPYC).", "searches for saddles and their ends with a learned potential, and not DFT (245 atoms): 61 s on one shared H100.", "r²SCAN single point in our DFT code, 4 runs (245 atoms): 75 to 320 s each on 16 vCPUs (AMD EPYC, Intel Xeon).", "r²SCAN relaxation of a reaction's end in our DFT code, 10 runs (245 atoms): 132 to 1,103 s each on 16 vCPUs (AMD EPYC, Intel Xeon, Intel Xeon 6975P-C).", "search of the reaction's routes with the learned potential PET-MAD (245 atoms): 895 s on 16 vCPUs (Intel Xeon).", "r²SCAN elastic band in our DFT code, 2 runs (245 atoms): 838 to 2,660 s each on 32 vCPUs (AMD EPYC, Intel Xeon).", "HSE06 relaxation in our DFT code (242 atoms): 231 s on 32 vCPUs (AMD EPYC).", "HSE06 single point with a search for lower states in our DFT code, 4 runs (242 to 245 atoms): 46 to 51 s each on one H100.", "HSE06 relaxation of a reaction's end in our DFT code, 2 runs (245 atoms): 17 to 28 s each on one H100.", "HSE06 elastic band in our DFT code (245 atoms): 173 s on one H100.", "HISS single point with a search for lower states in our DFT code, 3 runs (245 atoms): 60 to 65 s each on one H100.", "HISS single point with a search for lower states in our DFT code (242 atoms): 83 s on one H200.", "RPBE single point with a search for lower states in our DFT code, 4 runs (242 to 245 atoms): 141 to 232 s each on 16 vCPUs (AMD EPYC, Intel Xeon).", "r²SCAN+rVV10 single point with a search for lower states in our DFT code, 4 runs (242 to 245 atoms): 174 to 421 s each on 16 vCPUs (AMD EPYC, Intel Xeon).", "r²SCAN displacements of hydrogen in our DFT code, 3 runs (245 atoms): 266 to 427 s each on 16 vCPUs (AMD EPYC, Intel Xeon)."]}